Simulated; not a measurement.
{"material": "amorphous Ta₅₂Y₃₇Si₁₁ oxide", "nominal_atomic_percent": {"O": 67.48, "Si": 3.58, "Ta": 16.91, "Y": 12.03}, "how_its_cells_were_made": "The learned potential PET-MAD-S 1.6 cooled 6 melts of about 100 atoms (starting temperature 3800 to 4500 K) at 84 to 98 K/ps, with its pressure corrected to DFT's, to 45% of their starting temperature, and then to 300 K in a few ps. VASP, in r²SCAN+rVV10 without spin, then relaxed each glass's atoms and volume at 0 K. Springs kept the hot anions from pairing. So fast a quench leaves more disorder than a real glass has, and the composition may really crystallise or unmix.", "cell": "Number 3 of 6. One cell's values scatter about the glass's.", "atoms_in_the_cell": {"O": 66, "Si": 4, "Ta": 16, "Y": 12}, "structure": {"method": "A learned potential's quench, last relaxed in r²SCAN+rVV10 by our DFT code.", "cubic_cell_side_angstrom": 11.061, "positions_angstrom": {"O": [[7.46, 5.38, 3.82], [8.04, 1.17, 5.73], [9.68, 9.64, 0.2], [2.02, 10.45, 9.08], [9.91, 5.17, 3.07], [3.92, 6.13, 7.36], [2.13, 3.64, 6.48], [9.5, 3.78, 10.3], [7.91, 0.11, 8.11], [5.12, 8.71, 4.54], [0.9, 4.75, 1.24], [4.82, 4.58, 9.44], [0.92, 0.41, 2.78], [6.48, 2.56, 4.06], [0.91, 8.67, 1.59], [10.46, 0.71, 4.99], [6.73, 6.37, 1.15], [2.61, 9.77, 4.08], [5.98, 8.88, 1.32], [5.5, 7.28, 9.28], [0.67, 0.4, 0.31], [4.31, 1.98, 6.34], [6.84, 2.52, 10.58], [1.32, 10.32, 6.46], [8.46, 8.46, 9.07], [4.89, 6.13, 4.63], [9.31, 7.18, 5.09], [2.3, 5.07, 9.19], [9.53, 10.37, 2.81], [8.35, 5.43, 6.85], [2.44, 7.75, 9.43], [1.38, 2.7, 10.26], [9.36, 1.07, 10.22], [3.85, 1.92, 9.0], [7.58, 1.0, 1.56], [7.03, 10.32, 10.48], [3.85, 6.28, 0.26], [9.4, 6.17, 0.4], [9.18, 3.33, 4.8], [6.03, 4.07, 5.98], [5.75, 0.05, 5.73], [0.67, 7.81, 7.42], [0.87, 3.52, 3.49], [10.52, 1.7, 7.39], [5.45, 10.93, 3.1], [10.24, 5.98, 8.89], [7.65, 5.58, 9.68], [1.01, 6.37, 3.16], [3.71, 3.29, 0.52], [2.07, 1.56, 5.04], [3.78, 3.53, 4.35], [8.67, 7.68, 2.67], [10.3, 10.34, 8.39], [0.17, 9.05, 4.2], [6.31, 7.24, 6.75], [5.13, 4.89, 2.38], [4.87, 0.5, 0.28], [3.76, 8.87, 7.13], [10.87, 5.1, 5.87], [7.45, 9.72, 4.2], [6.6, 2.44, 7.78], [3.1, 7.63, 2.43], [2.48, 7.22, 5.35], [9.32, 9.54, 6.04], [9.93, 2.21, 1.73], [7.88, 4.01, 1.42]], "Si": [[0.44, 4.9, 2.79], [3.13, 2.72, 5.59], [5.88, 10.15, 4.46], [9.26, 5.36, 9.98]], "Ta": [[3.84, 6.46, 9.44], [9.03, 5.19, 5.16], [9.36, 0.26, 6.79], [8.62, 2.44, 0.3], [9.16, 8.88, 4.11], [6.23, 2.0, 6.03], [10.99, 10.23, 1.5], [4.66, 7.45, 6.07], [2.03, 9.13, 7.84], [5.52, 4.3, 4.09], [1.22, 10.93, 4.65], [1.86, 8.01, 3.81], [6.12, 10.8, 1.3], [3.12, 3.35, 9.86], [8.38, 5.83, 2.01], [8.82, 10.26, 9.65]], "Y": [[1.13, 2.35, 1.44], [0.15, 2.88, 5.58], [8.65, 1.48, 3.52], [1.77, 6.78, 0.77], [1.57, 5.74, 7.14], [5.85, 1.03, 9.32], [7.02, 7.85, 10.61], [9.54, 7.51, 7.4], [6.38, 5.18, 7.85], [5.17, 7.21, 2.59], [5.8, 4.34, 0.38], [0.55, 0.97, 9.24]]}}, "density": {"method": "The volume that VASP's r²SCAN+rVV10 gave after the learned potential's quench.", "known_error": "It was 4% from the measured density (root mean square) in 45 oxide glasses and dense films.", "g_per_cm3": 6.3}, "thermal_conductivity": {"method": "Calculated by the harmonic theory of Allen and Feldman, in r²SCAN+rVV10 without spin, by our plane-wave PAW DFT code. That relaxed the cell's atoms again at its volume, to 0.003 eV/Å, and found its force constants by perturbation theory, at 500 eV and Γ. They were interpolated to 4×4×4 wavevectors, with the long-ranged forces of the Born charges. A mode's diffusivity sums its couplings to the others by the heat flux, and we gave that sum's delta function a Gaussian's standard deviation of 1.1 meV, which is four spacings of the lower half of the modes. The modes have Bose–Einstein statistics, and the structure is frozen at every temperature. Anharmonicity, the long free paths of sound waves, any electrons' heat and a film's interfaces are left out.", "known_error": "It usually reads low, and it failed its check on films. For about 55 bulk oxide glasses at room temperature, it gave a median 0.8 of the measured value, and 0.65 to 1.1 for eight in ten. About a quarter of those were measured as diffusivities, which we multiplied by our own heat capacities. For 19 oxide and nitride films the median was 0.8 too, but that range was 0.5 to 1.6, and it predicted the changes between one laboratory's films no better than assuming none. In–Zn and In–Ga–Zn oxides read 0.45 to 0.75, and no oxide of Hf or Zr could be checked. Other temperatures are nearly unchecked, and the cold values can be much lower still, as Si₃N₄'s was at 100 K.", "at_300_k_w_per_m_k": 0.709, "along_x_y_and_z_at_300_k_w_per_m_k": [0.625, 0.75, 0.752], "by_temperature_w_per_m_k": {"100 K": 0.375, "150 K": 0.502, "200 K": 0.594, "250 K": 0.66, "300 K": 0.709, "400 K": 0.772, "500 K": 0.808, "600 K": 0.83}}, "dielectric_response": {"method": "Perturbation theory in r²SCAN+rVV10 by our DFT code, on a shifted 2×2×2 mesh, with the ions' part from the harmonic modes at Γ. One soft mode can dominate that part in a cell.", "known_error": "These weren't themselves checked against measurements. In 356 oxide cells both constants were a median 2% above those of a method in VASP, whose static constant erred by about 25% against measured oxides. That one was 1.6 to 1.8 times too high for five of nine films with much La or Zr, and only 0.4 to 0.6 of the four highest measured constants, those of Nb₂O₅, SrTa₂O₆, LaLuO₃ and a bismuth borate.", "electronic_dielectric_constant": 3.83, "static_dielectric_constant": 18.4, "mean_born_charges_e": {"O": -2.35, "Si": 3.74, "Ta": 5.76, "Y": 3.98}}, "run_times": ["r²SCAN+rVV10 relaxation, perturbation theory with a field and Allen–Feldman sums in our DFT code (98 atoms): 490 s on 16 vCPUs (AMD EPYC)."]}